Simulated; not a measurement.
{"formula": "Ba(BF4)2", "space_group": "C2/m", "property": "point defect", "of": {"defect": "interstitial H"}, "method": {"name": "DD-RSH-CAM supercell at one k-point, with the atoms held where r²SCAN left them after a search in PBEsol, and corrected for its size", "program": "VASP 6.6.1, with our DFT code for the band gap and the permittivities, and pydefect 0.10.1 for the correction", "known_error": "Hydrogen's levels were 0.13 eV from measured ones on average in eight semiconductors, though in wide gaps it came out deep where a shallow state is also seen."}, "notes": ["Charges from +1 to −1 were calculated, in a supercell of 55 atoms whose images lie 9.5 Å apart. There, at one mean-value k-point, away from Γ, VASP relaxed eleven defect structures with PBEsol, and then, with r²SCAN, the best at each charge that the defect held. A relaxation stops, often at its first step in the second functional, once it is predicted to gain under 4 meV more in the first or 8 meV in the second, and that gain is counted. One that runs out of steps may have up to 50 meV left. The size correction (after Kumagai and Oba) uses a static permittivity of 5.1 to 7.6 by axis.", "Only its likeliest places were calculated, so a lower one may have been missed. Only the nearest neighbours are listed, so longer bonds may be left out.", "In our tests on seven alkali halides, DD-RSH-CAM's gap was within 0.45 eV of the measured one in five, and 0.8 and 1.3 eV too wide in the two fluorides. So this gap may be too wide, and levels may lie nearer one edge or both than is given.", "The remaining notes are on the crystal's structure and ground state.", "The gap of a halide in r²SCAN is typically 25 to 35% too narrow, by our tests."], "caution": "Some of these results are doubtful; see the notes after them.", "values": {"host_band_gap_eV": 15.3, "stable_charges": [1, -1], "transition_levels": [{"charges": "+1/-1", "above_valence_band_eV": 9.69, "below_conduction_band_eV": 5.61}]}, "structure": {"cell": {"a": 12.531, "b": 5.024, "c": 4.746, "beta": 111.95}, "sites": [["Ba", "2a", 0, 0, 0], ["B", "4i", 0.3481, 0, 0.2873], ["F", "4i", 0.2293, 0, 0.1421], ["F", "4i", 0.4004, 0, 0.0686], ["F", "8j", 0.1153, 0.2711, 0.5345]], "relaxed_in": "r²SCAN", "starting_structure": "a measured one from the Crystallography Open Database"}, "ground_state": {"method": "r²SCAN", "program": "our DFT code", "energy_above_hull_meV_per_atom": 0, "magnetic_order": "none"}, "notes_on_the_results": {"notes": ["VASP then ran DD-RSH-CAM on three of the defect's structures and on the perfect cell, with the atoms held. Those are the states that were stable in r²SCAN or might become so, and the hybrid hasn't tested any other charge. The valence-band top is the perfect cell's highest level, moved by r²SCAN's step from its k-point to the true top, and the gap of 15.3 eV is DD-RSH-CAM's by our DFT code. DD-RSH-CAM's share of exact exchange falls from 100% at short range to 50% at long range, which is the inverse of the crystal's electronic permittivity, and is half way between at 0.3 Å.", "As the Fermi level rises through the gap, the defect's charge goes from +1 to −1. (+1/−1) lies 9.69 eV above the valence-band top and 5.61 eV below the conduction-band bottom. It takes more than one electron at once (negative U), and there the charge 0 lies 0.51 eV higher.", "Counting from the valence-band top, the study from r²SCAN's energies, in HSE06's gap of 10.6 eV, has (+1/−1) at 6.20 eV. That puts (+1/−1) 4.43 eV below HSE06's conduction-band bottom.", "At a charge of +1, it has 2 F at 1.14 to 1.17 Å. At a charge of −1, it has 1 B at 1.18 Å, and one B atom has moved 0.8 Å towards it.", "At a charge of −1, DD-RSH-CAM leaves a force of 1.4 eV/Å, net of any in the perfect cell, on an atom, so that state might gain up to some tenths of an eV by relaxing.", "At a charge of −1 at least one starting structure didn't settle, or rearranged the whole cell, and is left out."]}, "run_times": {"this_property": ["Our DFT code, r²SCAN DFPT permittivity and Born charges with their ground state (11 atoms, 64 k-points, further k-points of its own for the field's response): 7 s on 16 vCPUs (AMD EPYC).", "Our DFT code, RPA@r²SCAN dielectric matrix at one q-point with its ground state (11 atoms, 6 k-points, 1,244 empty bands, 150 eV screening cutoff): 18 s on 16 vCPUs (AMD EPYC).", "Our DFT code, DD-RSH-CAM single point (11 atoms, 32 k-points): 28 s on 16 vCPUs (AMD EPYC).", "Our DFT code, DD-RSH-CAM's screened stand-in single point with band energies (11 atoms, 32 k-points, bands at 1 k-point): 33 s on 16 vCPUs (AMD EPYC).", "Our DFT code, r²SCAN single point (11 atoms, 64 k-points): 7 s on 4 vCPUs (AMD EPYC).", "Our DFT code, HSE06 single point with band energies (11 atoms, 32 k-points, bands at 1 k-point): 20 s on 16 vCPUs (AMD EPYC).", "Our DFT code, r²SCAN single point with band energies (11 atoms, 147 k-points, bands at 4 k-points): 12 s on 4 vCPUs (AMD EPYC).", "Our DFT code, r²SCAN DFPT Γ-point phonons, permittivity and Born charges with their ground state (11 atoms, 64 k-points, further k-points of its own for the field's response): 14 s on 16 vCPUs (AMD EPYC).", "pydefect, finite-size charge corrections, 13 runs: 2 to 3 s each on 4 vCPUs, summing to 32 s.", "Its runs, timed or not, include those on the perfect crystal, and the semilocal search for the defect's structures."]}}